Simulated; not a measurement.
{"formula": "LaTl5Po4", "space_group": "C2/m", "property": "Bader charges", "method": {"name": "r²SCAN+rVV10, with Bader's analysis of the density", "program": "our DFT code", "known_error": "In our tests on over 100 crystals, our DFT code's and VASP's mean charges of an element differed by 0.01 e in the median, and by about 0.3 e at most, in perchlorates, where our DFT code's match a calculation with all the electrons."}, "notes": ["Sites are numbered by element in the order of the structure's list, and are given only where an element's atoms differ by 0.05 e or more.", "A Bader charge is not an oxidation state: in a salt it's usually smaller, and in an alloy it also counts how the atoms share the space.", "Our own script averages the atoms' charges, and gives any maximum of the density on a bond between two like atoms of a non-metal or metalloid to those atoms.", "The values leave out spin–orbit coupling.", "The remaining notes are on the crystal's structure and ground state.", "Nearly all the compounds of Po from which the hull is built are copies of like elements' compounds, so a missing competing phase is likelier than usual.", "The ground state's two gaps alone don't show whether spin–orbit coupling has inverted the bands.", "Without spin–orbit coupling, the gap in r²SCAN+rVV10 of a compound of Pb, Bi or Po can be far wider than the real one, as it is in PbTe and Bi₂Te₃.", "With spin–orbit coupling a gap in r²SCAN+rVV10 is usually too narrow, unless the bands are inverted, so it needn't be nearer the real one than the gap without."], "structure": {"cell": {"a": 20.908, "b": 4.698, "c": 8.19, "beta": 105.7}, "sites": [["La", "2a", 0, 0, 0], ["Tl", "2c", 0, 0, 0.5], ["Tl", "4i", 0.3003, 0, 0.8831], ["Tl", "4i", 0.3132, 0, 0.3875], ["Po", "4i", 0.1371, 0, 0.3199], ["Po", "4i", 0.4343, 0, 0.1854]], "relaxed_in": "r²SCAN+rVV10", "starting_structure": "a guess, made by putting other elements into another crystal's structure, with its cell estimated from like compounds, by learned potentials and a fit to DFT's volumes"}, "values": {"mean_charges_e": {"La": 1.64, "Tl": 0.32, "Po": -0.81}, "charges_of_unlike_sites_e": {"Tl1": 0.35, "Tl2": 0.28, "Tl3": 0.35, "Po1": -0.74, "Po2": -0.88}, "mean_basin_volumes_Å3": {"La": 24.8, "Tl": 34.8, "Po": 47.1}}, "ground_state": {"method": "r²SCAN+rVV10", "program": "our DFT code", "energy_above_hull_meV_per_atom": 65, "magnetic_order": "none"}, "run_times": {"this_property": ["Our DFT code, r²SCAN+rVV10 single point with Bader charges (10 atoms, 120 k-points): 9 s on 16 vCPUs (AMD EPYC)."]}}